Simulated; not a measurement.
{"formula": "Bi2CoO5", "space_group": "C2/c", "property": "band gap", "method": {"name": "HSE06, without phonons or spin–orbit coupling, but for the values that name the coupling", "program": "dft", "known_error": "In our tests on 44 magnetic insulators of 3d metals, HSE06 missed the measured gap, mostly an edge of absorption, by 0.7 eV on average, and was usually too wide."}, "notes": ["Whether the gap is direct is judged in the zone of the magnetic cell, which is twice as large as the crystal's primitive cell and folds its bands.", "HSE06 can hold up moments and open a false gap in a compound that is really a metal, as many with one d electron or a mixed valence are.", "That is with the moments along c, and is only an estimate, since a magnet's band edges may be other states in the two methods.", "The remaining notes are on the crystal's structure and ground state.", "A non-collinear magnetic order, of which none was calculated, may be lower.", "r²SCAN+U can choose the wrong magnetic order, or give one to a crystal that really has none."], "caution": "The crystal's structure or ground state is in some doubt; see the notes after the results.", "values": {"band_gap_eV": 0.59, "gap_type": "direct", "least_direct_gap_eV": 0.59, "band_gap_with_spin_orbit_eV": 0.59, "sizes_of_the_largest_moments_within_atomic_spheres_μB": {"Co": 2.85, "O": 0.15}}, "structure": {"cell": {"a": 15.696, "b": 6.93, "c": 10.835, "beta": 123.01}, "sites": [["Bi", "8f", 0.0365, 0.2309, 0.4801], ["Bi", "8f", 0.1413, 0.38, 0.8468], ["Co", "8f", 0.1974, 0.1152, 0.3059], ["O", "8f", 0.0106, 0.3614, 0.8822], ["O", "8f", 0.0957, 0.0263, 0.1154], ["O", "8f", 0.1289, 0.3063, 0.3291], ["O", "8f", 0.1837, 0.367, 0.684], ["O", "8f", 0.2125, 0.0869, 0.9321]], "relaxed_in": "r²SCAN+U (U = 2.3 eV on Co)", "starting_structure": "a calculated one from the Alexandria database"}, "ground_state": {"method": "r²SCAN+U", "program": "dft", "energy_above_hull_meV_per_atom": 133, "band_gap_eV": 0.23, "band_gap_with_spin_orbit_eV": 0.23, "magnetic_order": "antiferromagnetic"}, "notes_on_the_results": {"notes": ["Spin–orbit coupling doesn't change the gap in r²SCAN+U on this structure, and so is taken not to change HSE06's.", "The coupling changes the ground state's gap by at most a third, and on average narrows its direct gaps by under a third of the least one, so the bands are taken not to be inverted by it.", "The remaining notes are on the crystal's structure and ground state.", "The ground state's band edges weren't searched for again with spin–orbit coupling, so its gap with that may be too wide."]}, "run_times": {"this_property": ["HSE06 single point with band energies, 3 runs (64 atoms, 9 k-points, spin-polarised): from 85 s (bands at 1 k-point) to 3.5 min (bands at 7 k-points) on 32 vCPUs, summing to 6.6 min.", "PBEsol+U single point, 2 runs (64 atoms, 4 k-points, spin-polarised): 22 to 35 s each on 4 vCPUs (AMD EPYC).", "PBEsol+U search for the lowest filling of the orbitals (64 atoms, 4 k-points, spin-polarised, light settings): 2.5 min on 16 vCPUs (AMD EPYC).", "Together these used 4.2 vCPU-hours."]}}